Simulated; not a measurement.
{"property": "core-level binding energies and their shifts (XPS)", "surface": "bare NiSi(010), in the setting Pnma, whose b is the shortest axis", "species": "AlMeCl2 (dichloro(methyl)aluminium), adsorbed whole. 1 of its Cl is bonded to 1 Ni of the surface; 1 of its Cl is bonded to 1 Si of the surface; its Al is bonded to 1 Si of the surface.", "structure_from": "r²SCAN+rVV10 in our DFT code relaxed it, after a search with a learned potential. It's the lowest structure found in which the adsorbate stays whole, but the search also met a lower product of a reaction. In that functional it lies at -2.12 eV from the clean slab and the free adsorbate.", "series": ["Core levels after adsorption of the methylaluminium chlorides on bare NiSi(010), in the setting Pnma, whose b is the shortest axis, changing the number of Cl", "Core levels after adsorption of compounds of Al on bare NiSi(010), in the setting Pnma, whose b is the shortest axis, changing the ligands", "Core levels after adsorption of AlMeCl2 on bare silicides and aluminides, changing the compound"], "slab": "The slab was cut from the bulk crystal, with 5 atomic layers. The lowest 2 are held at the bulk's places. Here its cell has 40 Ni, 40 Si, Al, C, 3 H and 2 Cl in all, on 1.13 nm², which makes 0.89 of the added species per nm². This five-layer slab takes a (1×2) distortion of up to 0.5 Å, which is calculated and not a measured one, and an adsorbate can change it. The clean face is metastable, as a rearranged form of a slab of 80 atoms lies about 0.1 eV lower in r²SCAN+rVV10.", "definition": "A binding energy is the energy that takes one electron out of that atom's core shell, with the other electrons relaxed and the nuclei held, as in the main line of an X-ray photoelectron spectrum (XPS). It counts from the Fermi level. For a shift from a gas, the clean face's work function is added. A shift is this line less the other, so that a positive one is a higher binding energy. Its initial-state part is the change in the depth of the shell's Kohn–Sham level without a hole, and its final-state part is the rest, which is negative where the hole is better screened. Satellites, multiplets and vibrations are left out.", "method": "Plane-wave PAW DFT in VASP 6.6.1, in r²SCAN, RPBE and PBEsol, all on that one structure, with a cutoff of 450 eV, real-space projectors, Gaussian smearing of 0.15 eV, a shifted 3×3 mesh, and the Coulomb kernel cut off across the vacuum. The PAW files are Ni, Si_GW, Al_GW, C, H and Cl_GW. Each energy is the difference of two self-consistent total energies, with and without the hole (ΔSCF). The hole is spherical and has no spin, and the rest of the core is frozen. The runs have no spin. The electron goes to the Fermi level. Our own classical correction, for a charge and its mirror image with the calculated dipole, takes out the repulsion of the hole's periodic images. Charges are Bader's, from critic2, and count the hole's own. They're only a rough guide to a shift, since a hole makes its atom's basin swell, and the border between two atoms of one element moves easily. So a species' gain of Bader electrons overstates what the hole draws from the slab, most of all where its atom is bonded to the surface. A bond here is a distance within about 0.4 Å of the sum of two covalent radii.", "scale": "The calculation gives only differences, so each functional is made to match one measured line of each element, which no shift depends on: Al 2p3/2 at 72.7 eV from the Fermi level in aluminium (as given by Preobrajenski et al., 2021); Cl 2p3/2 at 207.39 eV in HCl gas (as given by Beach, 1985); C 1s at 290.84 eV in CH4 gas (as given by Wang and Chong, 2025); Ni 2p3/2 at 852.8 eV from the Fermi level in NiAl (as given by Hsu et al., 1988); Si 2p3/2 at 107.1 eV in SiH4 gas (our estimate from the 107.3 eV that Ozaki et al., 2016 give for Si 2p, which we take for the doublet's centre).", "known_errors": "Our lab check was on faces of metals, clean and with atoms or small molecules. r²SCAN missed 19 measured shifts of the substrate's own top atoms by 0.07 eV on average, or 20% of their mean size (RPBE by 0.06 eV and PBEsol by 0.06 eV), and by 0.1 at most, and had the right sign in 15 of the 15 of 0.2 eV or more. It missed 34 binding energies by 0.20 eV on average, or 0.05% (RPBE by 0.26 eV and PBEsol by 0.27 eV), and by 0.7 at most. In a change of those from one species or surface to another it missed by 0.29 eV, or 23% of the changes' mean size. That met our own marks. It had no case like this one, with such a species on this sort of substrate, so these values' errors may be larger. The scale of Al and Ni is set in a metallic crystal, and carries over to other materials less well. On such scales r²SCAN's binding energies of gases were off from measurements by -0.1 to +0.1 eV for Sn, -1.2 to -0.3 eV for Ti, -1.1 to -0.3 eV for Cr, +0.3 to +0.4 eV for Fe and +0.2 to +0.9 eV for Co (at most 0.3%), and no other element was tested. A distance between such a line and another element's has that error too, and shifts between like compounds should be surer. On the molecules by which we chose the PAW files, r²SCAN's shifts differed on average from those of all-electron PySCF, whose whole core relaxes, by 0.15 eV for Al (6%; 6 molecules; 0.09 eV in the final-state part alone), 0.09 eV for Cl (3%; 7 molecules; 0.03 eV in the final-state part alone), 0.05 eV for C (1%; 10 molecules; 0.03 eV in the final-state part alone), 0.08 eV for Ni (8%; 3 molecules; 0.23 eV in the final-state part alone) and 0.18 eV for Si (7%; 6 molecules; 0.11 eV in the final-state part alone). In tests on Al, Cu or Ru, a line moved by 0.02 eV on average and 0.07 at most with the holes twice as far apart, at the same coverage (6 holes, in PBEsol); by 0.01 eV on average and 0.02 at most with a finer k-mesh (6 holes, in PBEsol); by 0.04 eV on average and 0.14 at most with a cutoff of 600 eV and exact projectors (6 holes, in r²SCAN). At the top of a tall species the holes' distance moved one by 0.11 eV. No thicker slab of a metal was tested. No shift of a surface species from a free molecule was checked against measurements, and such a one also has the error of the face's vacuum level. The lines are for this coverage, and include the field of the species in the other cells. In three PBEsol tests outside metals, a quarter of the coverage moved a line by 0.14 to 0.37 eV, or 14 to 27% of the species' change to the vacuum level. A line also depends on its structure: bonds 0.02 Å shorter moved one molecule's Hf 4f by 0.22 eV.", "substrate": {"about": "Its own lines are of a hole in a supercell of 96 atoms of the bulk crystal, at the slab's calculated lattice. The scales' crystals have lattices of their own, so even a pure metal's line can differ a little from the one that sets its scale.", "binding_energy_eV": {"Ni 2p3/2": {"r²SCAN": 853.74, "RPBE": 853.68, "PBEsol": 853.66}, "Si 2p3/2": {"r²SCAN": 99.57, "RPBE": 99.68, "PBEsol": 99.77}}, "clean_face's_work_function_eV": {"r²SCAN": 4.72, "RPBE": 4.54, "PBEsol": 4.73}, "work_function_with_the_species_in_r²SCAN_eV": 4.71}, "lines": [{"line": "Al 2p3/2", "atom": "Al1", "which_is": "Al in AlMeCl2, bonded to C and 2 Cl, and to Si of the surface", "atoms_like_it_with_itself": 1, "bond_lengths_ang": {"C": [1.94], "Cl": [2.23, 2.33], "surface Si": [2.49]}, "height_over_the_clean_face's_outermost_heavy_atom_ang": 2.3, "binding_energy_eV": {"r²SCAN": 73.53, "RPBE": 73.51, "PBEsol": 73.45}, "shifts": [{"from": "free AlMeCl2's Al bonded to C and 2 Cl", "eV": {"r²SCAN": -3.29, "RPBE": -3.31, "PBEsol": -3.2}, "initial-state_part_in_r²SCAN_eV": -0.52, "final-state_part_in_r²SCAN_eV": -2.77}], "in_r²SCAN": {"bader_charge_without_and_with_the_hole_e": [2.17, 1.46], "species'_gain_of_bader_electrons_with_the_hole": 1.36, "correction_for_the_hole's_images_already_included_eV": -0.04}}, {"line": "Cl 2p3/2", "atom": "Cl2", "which_is": "Cl in AlMeCl2, bonded to Al, and to Si of the surface", "atoms_like_it_with_itself": 1, "bond_lengths_ang": {"Al": [2.33], "surface Si": [2.29]}, "height_over_the_clean_face's_outermost_heavy_atom_ang": 2.0, "binding_energy_eV": {"r²SCAN": 199.51, "RPBE": 199.47, "PBEsol": 199.48}, "shifts": [{"from": "free AlMeCl2's Cl bonded to Al", "eV": {"r²SCAN": -1.67, "RPBE": -1.81, "PBEsol": -1.7}, "initial-state_part_in_r²SCAN_eV": 1.17, "final-state_part_in_r²SCAN_eV": -2.84}], "in_r²SCAN": {"bader_charge_without_and_with_the_hole_e": [-0.81, -0.14], "species'_gain_of_bader_electrons_with_the_hole": 0.42, "correction_for_the_hole's_images_already_included_eV": -0.02}}, {"line": "C 1s", "atom": "C3", "which_is": "C in AlMeCl2, bonded to 3 H and Al", "atoms_like_it_with_itself": 1, "bond_lengths_ang": {"H": [1.09, 1.09, 1.09], "Al": [1.94]}, "height_over_the_clean_face's_outermost_heavy_atom_ang": 4.1, "doubt": "The hole draws much of an electron from the slab, although it lies over 4 Å above the surface. That state may be weak in a spectrum, whose main line would then lie higher.", "binding_energy_eV": {"r²SCAN": 283.54, "RPBE": 283.64, "PBEsol": 283.62}, "shifts": [{"from": "free AlMeCl2's C bonded to 3 H and Al", "eV": {"r²SCAN": -2.11, "RPBE": -2.17, "PBEsol": -2.12}, "initial-state_part_in_r²SCAN_eV": -0.45, "final-state_part_in_r²SCAN_eV": -1.66}], "in_r²SCAN": {"bader_charge_without_and_with_the_hole_e": [-0.71, -1.36], "species'_gain_of_bader_electrons_with_the_hole": 0.48, "correction_for_the_hole's_images_already_included_eV": -0.28}}, {"line": "Cl 2p3/2", "atom": "Cl4", "which_is": "Cl in AlMeCl2, bonded to Al, and to Ni of the surface", "atoms_like_it_with_itself": 1, "bond_lengths_ang": {"Al": [2.23], "surface Ni": [2.38]}, "height_over_the_clean_face's_outermost_heavy_atom_ang": 2.3, "binding_energy_eV": {"r²SCAN": 198.95, "RPBE": 198.96, "PBEsol": 198.98}, "shifts": [{"from": "free AlMeCl2's Cl bonded to Al", "eV": {"r²SCAN": -2.22, "RPBE": -2.31, "PBEsol": -2.19}, "initial-state_part_in_r²SCAN_eV": 0.43, "final-state_part_in_r²SCAN_eV": -2.65}], "in_r²SCAN": {"bader_charge_without_and_with_the_hole_e": [-0.76, -0.1], "species'_gain_of_bader_electrons_with_the_hole": 0.45, "correction_for_the_hole's_images_already_included_eV": -0.04}}, {"line": "Ni 2p3/2", "atom": "Ni5", "which_is": "surface Ni bonded to 4 Si, and to Cl of the species", "atoms_like_it_with_itself": 1, "bond_lengths_ang": {"Si": [2.24, 2.27, 2.3, 2.37], "species Cl": [2.38]}, "height_over_the_clean_face's_outermost_heavy_atom_ang": 0.2, "binding_energy_eV": {"r²SCAN": 852.89, "RPBE": 852.85, "PBEsol": 852.85}, "shifts": [{"from": "the substrate's own line", "eV": {"r²SCAN": -0.85, "RPBE": -0.83, "PBEsol": -0.82}, "initial-state_part_in_r²SCAN_eV": -0.83, "final-state_part_in_r²SCAN_eV": -0.02}], "in_r²SCAN": {"bader_charge_without_and_with_the_hole_e": [-0.32, 0.04], "correction_for_the_hole's_images_already_included_eV": 0.0}}, {"line": "Si 2p3/2", "atom": "Si6", "which_is": "surface Si bonded to 4 Ni and Si, and to Al of the species", "atoms_like_it_with_itself": 1, "bond_lengths_ang": {"Ni": [2.29, 2.43, 2.44, 2.47], "Si": [2.5], "species Al": [2.49]}, "height_over_the_clean_face's_outermost_heavy_atom_ang": 0.2, "binding_energy_eV": {"r²SCAN": 98.84, "RPBE": 98.98, "PBEsol": 99.11}, "shifts": [{"from": "the substrate's own line", "eV": {"r²SCAN": -0.73, "RPBE": -0.7, "PBEsol": -0.65}, "initial-state_part_in_r²SCAN_eV": -0.7, "final-state_part_in_r²SCAN_eV": -0.03}], "in_r²SCAN": {"bader_charge_without_and_with_the_hole_e": [-0.3, -0.94], "correction_for_the_hole's_images_already_included_eV": 0.0}}, {"line": "Si 2p3/2", "atom": "Si7", "which_is": "surface Si bonded to 4 Ni and Si, and to Cl of the species", "atoms_like_it_with_itself": 1, "bond_lengths_ang": {"Ni": [2.27, 2.35, 2.36, 2.41], "Si": [2.44], "species Cl": [2.29]}, "height_over_the_clean_face's_outermost_heavy_atom_ang": 0.0, "binding_energy_eV": {"r²SCAN": 99.94, "RPBE": 100.0, "PBEsol": 100.1}, "shifts": [{"from": "the substrate's own line", "eV": {"r²SCAN": 0.37, "RPBE": 0.32, "PBEsol": 0.34}, "initial-state_part_in_r²SCAN_eV": 0.34, "final-state_part_in_r²SCAN_eV": 0.03}], "in_r²SCAN": {"bader_charge_without_and_with_the_hole_e": [0.65, -0.12], "correction_for_the_hole's_images_already_included_eV": 0.0}}], "agreement_of_the_functionals": {"shifts_whose_sign_they_agree_on": 7, "shifts_whose_sign_they_disagree_on": 0, "their_mean_span": "0.08 eV, or 5% of the shifts' mean size"}, "clean_face's_top_atoms'_binding_energies_in_r²SCAN_eV": ["Si bonded to 4 Ni and Si, 0.0 Å deep: 98.99", "Ni bonded to 4 Si, 0.0 Å deep: 852.90", "Si bonded to 5 Ni, 0.0 Å deep: 99.49", "Ni bonded to 5 Si, 0.1 Å deep: 852.82", "Ni bonded to 6 Si, 1.4 Å deep: 853.49", "Si bonded to 6 Ni and Si, 1.7 Å deep: 99.35", "Ni bonded to 6 Si, 2.0 Å deep: 853.55"], "structure": {"about": "In Å, with z along the outward normal. The atoms with lines are numbered, and the rest of the species and the slab's nearest atoms follow.", "cell_ang": [[10.179, 0.0, 0.0], [0.0, 11.095, 0.0], [0.0, 0.0, 22.0]], "atoms": ["Al1 0.00 0.00 0.00", "Cl2 2.25 -0.52 -0.27", "C3 -0.19 0.81 1.75", "Cl4 -0.63 -2.14 -0.03", "Ni5 0.12 -2.93 -2.14", "Si6 -0.67 1.16 -2.10", "Si7 1.85 -1.47 -2.31", "H 0.33 1.77 1.80", "H 0.21 0.16 2.54", "H -1.25 0.99 1.98", "Si 1.07 -3.85 -3.95", "Ni -2.36 2.70 -2.29", "Si -1.28 -2.06 -3.74", "Ni 2.74 -3.64 -2.45", "Ni 0.28 -0.40 -3.72", "Si -0.59 -5.19 -2.36", "Ni 2.79 0.21 -3.76", "Ni -2.25 0.18 -3.66", "Si 3.75 -2.00 -3.74", "Ni 0.16 3.47 -2.40", "Si 1.10 1.81 -3.73", "Ni -2.38 -3.67 -2.44", "Si -1.40 3.65 -4.01", "Si 1.87 -0.92 -5.53", "Si -0.67 0.72 -5.51", "Ni 0.19 -2.43 -5.56", "Si 4.39 1.32 -2.43", "Si -3.24 -1.47 -2.36"]}, "run_times": ["the ground state of a slab in VASP, in PBEsol and then RPBE and then r²SCAN (87 atoms): 1,021 s on 16 vCPUs (AMD EPYC).", "a core hole of a slab in VASP, in PBEsol and then RPBE and then r²SCAN, 7 runs (87 atoms): 1,076 to 2,803 s each on 16 vCPUs (AMD EPYC)."]}